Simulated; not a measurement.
{"formula": "SrPb2Se3", "space_group": "Immm", "property": "relaxed structure and formation energy", "method": {"name": "r²SCAN+rVV10", "program": "dft"}, "notes": ["A learned potential took the relaxation's first steps, and DFT finished it. No distortion of lower symmetry was looked for, except any that an order of spins or orbitals brings, so the crystal may be unstable against one.", "The values with spin–orbit coupling rest on a further run, with no atom moved. All the others leave it out. In our tests on four compounds of Pb, formation energies lay 0.12 eV per atom below measured enthalpies on average without the coupling, and 0.03 below with it.", "The hull is built from a list of measured and predicted phases of these elements, in the same method. Most of those were relaxed by a learned potential and then loosely by DFT, which in a few left the potential's cell as it was.", "Without spin–orbit coupling, which lowers free atoms of Tl, Pb, Bi and Po, the cohesive energy is too high.", "A label such as Se1 counts that element's sites, in the structure's order.", "The formation energy is relative to fcc Sr (ferromagnetic in r²SCAN+rVV10, unlike the real metal; the moments lower that metal by about 8 meV per Sr atom), fcc Pb and trigonal Se.", "Our list of phases has no other structure of this formula, so none was compared.", "Without spin–orbit coupling, the gap in r²SCAN+rVV10 of a compound of Pb, Bi or Po can be far wider than the real one, as it is in PbTe and Bi₂Te₃.", "With spin–orbit coupling a gap in r²SCAN+rVV10 is usually too narrow, so it needn't be nearer the real one than the gap without."], "values": {"formation_energy_eV_per_atom": -1.236, "energy_above_hull_meV_per_atom": 10, "cohesive_energy_eV_per_atom": 3.94, "band_gap_eV": 1.58, "gap_is_direct": false, "least_direct_gap_eV": 1.69, "density_g_per_cm3": 6.93, "volume_Å3_per_atom": 29.52, "magnetic_order": "none", "formation_energy_with_spin_orbit_eV_per_atom": -1.16, "band_gap_with_spin_orbit_eV": 0.91, "least_direct_gap_with_spin_orbit_eV": 0.91, "dimensions_of_bonding": 3, "is_polar": false, "nearest_neighbours_Å": {"Pb–Se": 3.09, "Sr–Se": 3.09}, "neighbours": {"Sr": "6 Se (2 at 3.09 and 4 at 3.10 Å) [SrSe₆ octahedron]", "Pb": "6 Se at 3.09 Å [PbSe₆ octahedron]", "Se1": "2 Sr at 3.09 Å and 4 Pb at 3.09 Å", "Se2": "4 Pb at 3.09 Å and 2 Sr at 3.10 Å"}, "lowest_mixture_of_other_formulas": [{"formula": "SrPbSe2", "space_group": "P4/mmm", "share_of_atoms": 0.667, "formation_energy_eV_per_atom": -1.533, "structure_is_from": "Alexandria"}, {"formula": "PbSe", "space_group": "Fm-3m", "share_of_atoms": 0.333, "formation_energy_eV_per_atom": -0.669, "structure_is_from": "the Materials Project"}], "energy_above_that_mixture_meV_per_atom": 10}, "structure": {"cell": {"a": 4.371, "b": 6.17, "c": 13.135}, "sites": [["Sr", "2a", 0, 0, 0], ["Pb", "4i", 0, 0, 0.3334], ["Se", "2d", 0.5, 0, 0.5], ["Se", "4j", 0.5, 0, 0.1675]], "relaxed_in": "r²SCAN+rVV10", "before_relaxation": {"source": "a calculated one from the Alexandria database", "space_group": "Immm", "cell": {"a": 4.416, "b": 6.23, "c": 13.273}, "sites": [["Sr", "2a", 0, 0, 0], ["Pb", "4i", 0, 0, 0.3335], ["Se", "2d", 0.5, 0, 0.5], ["Se", "4j", 0.5, 0, 0.167]]}}, "notes_on_the_results": {"notes": ["Through its 6 Se, Sr shares edges with 2 Sr and 10 Pb, and corners with 2 Sr (Sr–Se–Sr 180°) and 4 Pb. Through its 6 Se, Pb shares edges with 5 Sr and 7 Pb, and corners with 2 Sr and 4 Pb (Pb–Se–Pb 180°).", "The relaxed crystal is itself among the listed phases, one from Alexandria.", "No moments survive from a start with parallel spins.", "The band gap is indirect, from a point near k = (0, 0.57, 0.01) to the zone-boundary point k = (0.5, 0.5, 0). The least direct gap lies at a point near k = (0, 0.58, 0.06). Here k is in the reciprocal axes of the conventional cell."], "on_the_method": {"known_error": "On compounds with a large volume per atom in our tests, it missed measured formation enthalpies by 0.06 eV per atom and volumes by 1.7% on average. Its competing phases and elements may have used any of our builds. Put on one zero, their energies agreed within 0.13 meV per atom in nine of ten, but about one magnetic run in fifty ended in another state."}}, "run_times": {"relaxation_and_ground_state": ["The learned potential PET-MAD, first guess at the structure, which DFT may not use (6 atoms): 14 s on 4 vCPUs (Intel Xeon).", "r²SCAN+rVV10 single point, 3 runs (6 atoms): from 5 s (48 k-points) to 14 s (48 k-points, spin-polarised) on 4 vCPUs (Intel Xeon), summing to 26 s.", "r²SCAN+rVV10 relaxation (6 atoms, 48 k-points, 4 steps): 8 s on 4 vCPUs (Intel Xeon).", "r²SCAN+rVV10 relaxation (6 atoms, 192 k-points, 4 steps): 6 s on 16 vCPUs (Intel Xeon).", "r²SCAN+rVV10 single point with band energies, 5 runs (6 atoms, 48 k-points): from 6 s (bands at 11 k-points) to 15 s (bands at 38 k-points) on 4 vCPUs (Intel Xeon), summing to 47 s.", "r²SCAN+rVV10+SOC single point with band energies (6 atoms, 48 k-points, bands at 12 k-points): 15 s on 4 vCPUs (Intel Xeon).", "r²SCAN+rVV10+SOC single point with band energies (6 atoms, 48 k-points, with a search for the band edges over many further k-points): 5 s on 16 vCPUs (AMD EPYC).", "Together these used 10 vCPU-minutes."]}}